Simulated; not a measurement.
{"formula": "CdZn4Se5", "space_group": "I-4m2", "property": "point defect", "of": {"defect": "interstitial Se"}, "method": {"name": "HSE06 supercell at one k-point, with the atoms held where r²SCAN left them after a search in PBEsol, and corrected for its size", "program": "VASP 6.6.1, with our DFT code for the band gap and the permittivities, and pydefect 0.10.1 for the correction", "known_error": "This sort of defect wasn't checked systematically, but donors' levels deeper than 0.1 eV were 0.3 eV from measured ones on average, and anion vacancies' 0.5 eV."}, "notes": ["Charges from +2 to −2 were calculated, in a supercell of 90 atoms whose images lie 12.2 Å apart. There, at one mean-value k-point, away from Γ, VASP relaxed 16 defect structures with PBEsol, and then, with r²SCAN, the best at each charge that the defect held. A relaxation stops, often at its first step in the second functional, once it is predicted to gain under 4 meV more in the first or 8 meV in the second, and that gain is counted. One that runs out of steps may have up to 50 meV left. The size correction (after Kumagai and Oba) uses a static permittivity of 9.6 to 9.8 by axis.", "Each charge's spin was chosen at a k-point that splits degenerate levels, and in PBEsol unless another came close there, so a higher one may be the true one. Only its likeliest places were calculated, so a lower one may have been missed. Only the nearest neighbours are listed, so longer bonds may be left out.", "The remaining notes are on the crystal's structure and ground state.", "The gap in r²SCAN is typically 20 to 30% too narrow, by our tests."], "caution": "The crystal's structure or ground state is in some doubt; see the notes after the results.", "values": {"host_band_gap_eV": 2.11, "stable_charges": [1, 0], "transition_levels": [{"charges": "+1/0", "above_valence_band_eV": 0.25, "below_conduction_band_eV": 1.86}]}, "structure": {"cell": {"a": 4.057, "c": 28.986}, "sites": [["Cd", "2a", 0, 0, 0], ["Zn", "4e", 0, 0, 0.2019], ["Zn", "4e", 0, 0, 0.3944], ["Se", "2c", 0, 0.5, 0.25], ["Se", "4f", 0, 0.5, 0.0578], ["Se", "4f", 0, 0.5, 0.6537]], "relaxed_in": "r²SCAN", "starting_structure": "a calculated one from the Materials Project"}, "ground_state": {"method": "r²SCAN", "program": "our DFT code", "energy_above_hull_meV_per_atom": 9, "magnetic_order": "none"}, "notes_on_the_results": {"notes": ["VASP then ran HSE06 on two of the defect's structures and on the perfect cell, with the atoms held. Those are the states that were stable in r²SCAN or might become so, and the hybrid hasn't tested any other charge. The valence-band top is the perfect cell's highest level, moved by r²SCAN's step from its k-point to the true top, and the gap of 2.1 eV is HSE06's by our DFT code.", "As the Fermi level rises through the gap, the defect's charge goes from +1 to 0. (+1/0) lies 0.25 eV above the valence-band top and 1.86 eV below the conduction-band bottom. No negative state was found to be stable in the gap.", "Counting from the valence-band top, the study from r²SCAN's energies, in the same gap, has (+1/0) at 0.27 eV.", "At a charge of 0, it has 1 Zn at 2.37 Å, 1 Se at 2.43 Å and 2 Cd at 2.81 Å, and one Se atom has moved 1.4 Å away from it. At a charge of +1, with one unpaired electron and 76% of the atoms' spin on two Se, it has 1 Se at 2.34 Å and 1 Zn at 2.42 Å, and one Se atom has moved 1.3 Å away from it.", "The remaining notes are on the crystal's structure and ground state.", "Learned potentials relaxed some other structures of this formula and put them higher, and DFT didn't calculate them, so one may still be lower."]}, "run_times": {"this_property": ["Our DFT code, r²SCAN single point (10 atoms, 49 k-points): 10 s on 4 vCPUs (AMD EPYC).", "Our DFT code, HSE06 single point with band energies (10 atoms, 49 k-points, bands at 1 k-point): 58 s on 16 vCPUs (AMD EPYC).", "Our DFT code, r²SCAN single point with band energies (10 atoms, 81 k-points, bands at 4 k-points): 14 s on 4 vCPUs (AMD EPYC).", "Our DFT code, r²SCAN DFPT Γ-point phonons, permittivity and Born charges with their ground state (10 atoms, 81 k-points, 200-point k-mesh for the density and further k-points of its own for the field's response): 99 s on 16 vCPUs (AMD EPYC).", "pydefect, finite-size charge corrections, 16 runs: 2 to 3 s each on 4 vCPUs, summing to 35 s.", "Its runs, timed or not, include those on the perfect crystal, and the semilocal search for the defect's structures."]}}